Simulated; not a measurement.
{"series": "W through monolayer 1H-MoS₂ with no defect, under biaxial tension", "what_changes": "the strain", "about": "These values are gathered from the members' own records, and the series may have further members that aren't given here. A pair of members is compared in the methods that have both. The methods disagree on it if two put it in opposite orders, each by more than any stated margin, and it's otherwise too close to tell if one is within that margin. Signs are counted likewise. A percentage is null where the mean size is within the margin. Agreement between methods doesn't show that they're right.", "quantities": [{"quantity": "the barrier for one neutral atom to pass through, from where it lands on the upper face (0 where it falls into the opening; a low one can hide a deep trap, as it leaves out the energy to get away), in eV", "methods_and_checks": ["Plane-wave PAW DFT in our DFT code, on a neutral, free-standing sheet. r²SCAN+rVV10 (in TaS₂ and NbS₂, rev-vdW-DF2) relaxed the minima and paths, which the learned potential PET-MAD-S 1.6 proposed, and the other functionals are single points at its structures. The barriers are unchecked, as we found no measured one for a metal's passage through a known opening. Against related measurements, mostly on supported sheets or bulk crystals, r²SCAN+rVV10 missed two of our marks. Taking a top under the free atom's energy plus 0.3 eV as passable, it gave 4 of 5 reported outcomes (3 of them inferred with DFT's help), but not the only one that was blocked, Au at bilayer silica. For K on graphene it gave a binding 46% (0.46 eV) stronger, and a height just over 7% lower, than those on graphite, against marks of 25% and 7%. It met our marks on 6 bond lengths in graphene's holes (1.2% off on average; 4 are EXAFS fits of N-doped carbon powders) and on adatoms' sites and magnetism (5 of 6 right, but not Co's site). The search can miss a lower path or minimum. A second one, with other random starts and twice the effort, moved 5 of 58 random cases' barriers by over 0.1 eV: one down by 0.4 eV (53%), and four up by 8 to 14%. Another learned potential led DFT to a barrier over 0.1 eV lower in 2 of 27 (by 4 to 5%), and to such a deeper minimum in 1 of 28 (by 7% of its binding). Cells about twice as large moved 10 barriers by 0.05 eV on average (1.5% of their mean, but 45% of the smallest), and their binding energies by up to 7%, though the cases that depend most on the k-mesh weren't among them. In 4 cases VASP, on the same structures, differed by up to 0.02 eV in the barrier (at most 8%) and up to 0.13 eV in the binding energy (29% of that one)."], "members": [{"member": "0%", "note": "A trap lies on the path, out of which the atom has to climb about 4.0 eV in r²SCAN+rVV10, more than the barrier from above. In r²SCAN+rVV10 the cell's moment is 6 μB at the upper landing and 0 at the top, so the barrier assumes that the spin changes freely on the way.", "r²SCAN+rVV10": 1.58, "HSE06+rVV10": 1.1, "rev-vdW-DF2": 1.14, "RPBE": 1.59}, {"member": "2%", "r²SCAN+rVV10": 2.01, "HSE06+rVV10": 1.92, "rev-vdW-DF2": 1.87, "RPBE": 1.93}, {"member": "4%", "r²SCAN+rVV10": 1.89, "HSE06+rVV10": 2.03, "rev-vdW-DF2": 1.7, "RPBE": 1.64}, {"member": "6%", "note": "In r²SCAN+rVV10 the cell's moment is 0 μB at the upper landing and 2 at the top, so the barrier assumes that the spin changes freely on the way.", "r²SCAN+rVV10": 2.49, "HSE06+rVV10": 2.52, "rev-vdW-DF2": 2.36, "RPBE": 2.41}], "agreement": {"margin": 0.1, "all methods": {"on_each_member's_sign": {"agree": 4, "disagree": 0}, "on_each_pair's_order": {"agree": 4, "disagree": 1, "too_close_to_tell": 1}}, "HSE06+rVV10 against r²SCAN+rVV10": {"on_each_member's_sign": {"agree": 4, "disagree": 0}, "on_each_pair's_order": {"agree": 5, "disagree": 1}, "mean_difference": -0.1, "mean_absolute_difference_as_percent_of_the_mean_size": 9.3, "mean_absolute_difference_in_changes_between_members_as_percent_of_their_mean_size": 69.5}, "rev-vdW-DF2 against r²SCAN+rVV10": {"on_each_member's_sign": {"agree": 4, "disagree": 0}, "on_each_pair's_order": {"agree": 6, "disagree": 0}, "mean_difference": -0.225, "mean_absolute_difference_as_percent_of_the_mean_size": 11.3, "mean_absolute_difference_in_changes_between_members_as_percent_of_their_mean_size": 34.4}, "RPBE against r²SCAN+rVV10": {"on_each_member's_sign": {"agree": 4, "disagree": 0}, "on_each_pair's_order": {"agree": 5, "disagree": 0, "too_close_to_tell": 1}, "mean_difference": -0.1, "mean_absolute_difference_as_percent_of_the_mean_size": 5.3, "mean_absolute_difference_in_changes_between_members_as_percent_of_their_mean_size": 27.4}}}, {"quantity": "the atom's binding energy in the deepest minimum that was found at the opening with the sheet's atoms in their places, from the free atom (positive where it binds), in eV", "methods_and_checks": ["Plane-wave PAW DFT in our DFT code, on a neutral, free-standing sheet. r²SCAN+rVV10 (in TaS₂ and NbS₂, rev-vdW-DF2) relaxed the minima and paths, which the learned potential PET-MAD-S 1.6 proposed, and the other functionals are single points at its structures. The barriers are unchecked, as we found no measured one for a metal's passage through a known opening. Against related measurements, mostly on supported sheets or bulk crystals, r²SCAN+rVV10 missed two of our marks. Taking a top under the free atom's energy plus 0.3 eV as passable, it gave 4 of 5 reported outcomes (3 of them inferred with DFT's help), but not the only one that was blocked, Au at bilayer silica. For K on graphene it gave a binding 46% (0.46 eV) stronger, and a height just over 7% lower, than those on graphite, against marks of 25% and 7%. It met our marks on 6 bond lengths in graphene's holes (1.2% off on average; 4 are EXAFS fits of N-doped carbon powders) and on adatoms' sites and magnetism (5 of 6 right, but not Co's site). The search can miss a lower path or minimum. A second one, with other random starts and twice the effort, moved 5 of 58 random cases' barriers by over 0.1 eV: one down by 0.4 eV (53%), and four up by 8 to 14%. Another learned potential led DFT to a barrier over 0.1 eV lower in 2 of 27 (by 4 to 5%), and to such a deeper minimum in 1 of 28 (by 7% of its binding). Cells about twice as large moved 10 barriers by 0.05 eV on average (1.5% of their mean, but 45% of the smallest), and their binding energies by up to 7%, though the cases that depend most on the k-mesh weren't among them. In 4 cases VASP, on the same structures, differed by up to 0.02 eV in the barrier (at most 8%) and up to 0.13 eV in the binding energy (29% of that one)."], "members": [{"member": "0%", "note": "In r²SCAN+rVV10 a minimum with an atom of the sheet out of its place lies 0.89 eV deeper.", "r²SCAN+rVV10": 3.47, "HSE06+rVV10": 3.54, "rev-vdW-DF2": 3.98, "RPBE": 2.83}, {"member": "2%", "note": "In r²SCAN+rVV10 a minimum with an atom of the sheet out of its place lies 0.08 eV deeper.", "r²SCAN+rVV10": 4.19, "HSE06+rVV10": 4.31, "rev-vdW-DF2": 4.64, "RPBE": 3.46}, {"member": "4%", "r²SCAN+rVV10": 4.95, "HSE06+rVV10": 5.12, "rev-vdW-DF2": 5.35, "RPBE": 4.14}, {"member": "6%", "r²SCAN+rVV10": 5.73, "HSE06+rVV10": 5.98, "rev-vdW-DF2": 6.07, "RPBE": 4.85}], "agreement": {"margin": 0.1, "all methods": {"on_each_member's_sign": {"agree": 4, "disagree": 0}, "on_each_pair's_order": {"agree": 6, "disagree": 0}}, "HSE06+rVV10 against r²SCAN+rVV10": {"on_each_member's_sign": {"agree": 4, "disagree": 0}, "on_each_pair's_order": {"agree": 6, "disagree": 0}, "mean_difference": 0.152, "mean_absolute_difference_as_percent_of_the_mean_size": 3.3, "mean_absolute_difference_in_changes_between_members_as_percent_of_their_mean_size": 7.8}, "rev-vdW-DF2 against r²SCAN+rVV10": {"on_each_member's_sign": {"agree": 4, "disagree": 0}, "on_each_pair's_order": {"agree": 6, "disagree": 0}, "mean_difference": 0.425, "mean_absolute_difference_as_percent_of_the_mean_size": 9.3, "mean_absolute_difference_in_changes_between_members_as_percent_of_their_mean_size": 7.4}, "RPBE against r²SCAN+rVV10": {"on_each_member's_sign": {"agree": 4, "disagree": 0}, "on_each_pair's_order": {"agree": 6, "disagree": 0}, "mean_difference": -0.765, "mean_absolute_difference_as_percent_of_the_mean_size": 16.7, "mean_absolute_difference_in_changes_between_members_as_percent_of_their_mean_size": 10.6}}}]}